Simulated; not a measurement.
{"step": "MoCl5* → MoCl4* + Cl*", "covered_by": "Si*, 6 in the cell, or 5.4 a nm²", "face": "Mo(321)", "about": "Part of a network of reactions for the thermal atomic layer deposition of Mo on itself. The slab was cut from the crystal at rev-vdW-DF2's lattice (a = 3.149 Å), and is 8.2 Å thick, with its lowest 45% of atoms held. It has narrow (110) terraces, between close-packed steps. In rev-vdW-DF2's tests of this slab with Cl, CO and an adatom, a finer k-mesh than the energies' moved an energy of adsorption by up to 0.02 eV (0.9%), a wider cell (where the site was the same) by 0.010 eV (0.5%), and more held layers by 0.007 eV (0.4%), where the percentages are of those energies' mean size.", "method": "Plane-wave PAW DFT in our DFT code. rev-vdW-DF2 made the structures and vibrations, from starts that learned potentials proposed, and r²SCAN+rVV10, optB88-vdW and RPBE are single points on those structures. optB88-vdW is close kin to rev-vdW-DF2, so their agreement shows little. RPBE has no dispersion, so it binds large fragments too weakly, to the slab and to each other. A star marks what is adsorbed. Energies are electronic, with no zero-point energy unless they say so. PET-MAD ran with D3 dispersion. The slab is Mo66, with its lowest 30 atoms held, in a cell of 1.11 nm² by 27.5 Å, with a dipole correction. Its k-mesh is 2×2 shifted for structures and 3×3 for energies, which are extrapolated from a Gaussian smearing of 0.2 eV. Each energy had a search for lower electronic states. rev-vdW-DF2's also tested for a magnet, and the other methods have spin only where it found one. In a bond or a structure the slab's atoms are marked (s) and the layer's (l), and z is from the slab's highest atom under the layer alone. Atoms count as bonded within 1.22 times the sum of their covalent radii plus 0.1 Å, and hollows of different stacking aren't told apart. Wavenumbers are with the slab held still, so by the reduced mass the stretch of a bond to one of its atoms is too low, by up to about half where that atom is much the lighter. The layer is held still too, so the stretch of a heavy atom's bond to one of its light atoms can be several times too low. The layer serves as the surface. Its atoms stay near their places in the lowest arrangement found in which all touch the slab, and none of the slab's moves by over about 1.8 Å. Each energy is taken against that layer alone. Whatever the equation names is added to the whole layer. Whether such a layer would form, or last at a process's temperature, isn't tested here. Each reactant and product is at its lowest found, in a cell of its own with the whole layer.", "the_layer_alone_in_rev-vdW-DF2": {"copies_by_their_bonds": {"Si to 6 Mo": 6}, "contacts_of_bonding_length_between_copies": {"Si–Si": 6}}, "search": "The learned potential PET-MAD began 18 scans and 40 guesses with the bonds half made, and refined the lowest. DFT tried 3 of its lowest paths, and a lower one may exist. Moves between sites are taken to be faster than the step.", "known_errors": ["Against 15 barriers of small molecules on Ru, Rh, Ir and NiAl, derived from measurements (three are those of functionals that match molecular beams, one of them RPBE), the mean absolute error was 0.41 eV (46% of the mean size) in rev-vdW-DF2, 0.50 (55%) in r²SCAN+rVV10, 0.35 (39%) in optB88-vdW and 0.16 (18%) in RPBE. On average rev-vdW-DF2 put the 7 from the gas 0.56 eV (77%) too low, the 5 splittings on the surface 0.29 eV (31%) too low and the 3 recombinations 0.28 eV (22%) too high. In rev-vdW-DF2, 29 differences between them of over 0.2 eV (0.87 on average) were 58% off, and 86% had the right sign. So rev-vdW-DF2 missed our pass mark (0.2 eV and 25%, with differences under 50% off and 85% right in sign). RPBE met it. Trends between faces are barely tested. No measured case had a halogen, a precursor or a large ligand, or was on Mo or a silicide.", "In all 26 whole reactions that were checked against tabulated enthalpies (of metal halides, carbonyls and RuO₄), all four methods put the way from the gaseous precursor to the film too far uphill, by a mean 1.6 to 1.9 eV a molecule (47% to 57% of the mean size). Their spread doesn't show this error, and how it's shared among the steps is unknown.", "That check is of clean faces. Among spectators only two values were checked, water's binding among O on Ru and CO's barrier to burning among O on Rh (with 0.44 of a layer, against the measured 0.5), and the mean absolute error was 0.18 eV (20% of the mean size) in rev-vdW-DF2, 0.33 (37%) in r²SCAN+rVV10, 0.18 (21%) in optB88-vdW and 0.27 (30%) in RPBE. These are too few for a pass.", "A lower arrangement may exist. A fragment that is no step's reactant has seldom had such a start.", "Of 161 random states and tops on covered faces, a search twice as long from another seed found one lower by over 0.1 eV for 29 (18%), by 1.12 eV at most, and only a higher one for 25. It found one for 1 of the 2 that had none.", "In 14 random cases with no spin in the narrower cells, VASP's r²SCAN+rVV10 gave the saddles' heights over their two ends within 0.008 eV of this program's on average (1.0% of their mean size), and 0.04 eV at worst."], "outcome": "The top is a saddle that was converged on DFT's forces, with a negative curvature along its mode. DFT relaxations from its two sides gave the structures before and after it. Those could stop at 0.05 eV/Å, so either may be a shelf and no true minimum.", "top_above_the_reactants_eV": {"covered": {"rev-vdW-DF2": 0.03, "r²SCAN+rVV10": 0.06, "optB88-vdW": 0.04, "RPBE": 0.07, "range": "0.04 eV, of values near zero (0.03 eV without RPBE)"}, "clean": {"rev-vdW-DF2": 0.0, "r²SCAN+rVV10": -0.01, "optB88-vdW": 0.0, "RPBE": 0.0}}, "top_above_the_free_molecule_eV": {"covered": {"rev-vdW-DF2": -4.19, "r²SCAN+rVV10": -4.48, "optB88-vdW": -4.13, "RPBE": -2.39, "range": "2.09 eV, 55% of their mean size (0.35 eV without RPBE)", "signs": "agree"}, "clean": {"rev-vdW-DF2": -7.03, "r²SCAN+rVV10": -7.65, "optB88-vdW": -6.9, "RPBE": -4.84}}, "rise_of_the_top_from_the_clean_face_eV": {"rev-vdW-DF2": 2.84, "r²SCAN+rVV10": 3.17, "optB88-vdW": 2.77, "RPBE": 2.45, "range": "0.72 eV, 26% of their mean size (0.40 eV without RPBE)", "signs": "agree"}, "rates": {"about": "By transition-state theory, at kT/h over the highest in free energy of the top and the two sides, with no tunnelling, diffusion or count of equivalent paths. Where two fragments meet, a constant is per site, and is to be multiplied by both coverages. The adsorbate's atoms vibrate harmonically on a rigid slab, with imaginary modes and those under 50 cm⁻¹ raised to that, which understates the entropy of what is loosely bound. They leave out the layer's own vibrations and the entropy of its arrangements. The products apart have no energy here, so no rise to them is counted.", "°C": [200, 300, 400], "forward": {"rev-vdW-DF2_zero_point_change_to_the_top_eV": -0.01, "rev-vdW-DF2_prefactor_over_the_top_at_300_°C_per_s": "2.6e+12", "log10_rate_constant_per_s": {"rev-vdW-DF2": [12.2, 12.2, 12.3], "r²SCAN+rVV10": [11.9, 12.0, 12.1], "optB88-vdW": [12.1, 12.1, 12.2], "RPBE": [11.7, 11.8, 11.9], "range": [0.5, 0.4, 0.4], "range_without_RPBE": [0.3, 0.2, 0.2]}}, "from_the_gas": {"about": "Of an ideal gas that is trapped at every collision, and then either leaves or takes this step, on 15 sites a nm².", "collisions_per_site_and_s_at_10_Pa": [4900.0, 4400.0, 4100.0], "log10_chance_per_collision": {"rev-vdW-DF2": [0.0, 0.0, 0.0], "r²SCAN+rVV10": [0.0, 0.0, 0.0], "optB88-vdW": [0.0, 0.0, 0.0], "RPBE": [0.0, 0.0, 0.0], "range": [0.0, 0.0, 0.0], "range_without_RPBE": [0.0, 0.0, 0.0]}}}, "in_rev-vdW-DF2": {"apart": {"MoCl5*": "Mo to 2 Mo and 1 Si; Cl to 2 Mo; Cl to 1 Mo; Cl to 1 Si (×2)", "MoCl4*": "Mo to 4 Mo and 1 Si; Cl to 1 Si; Cl to 1 Mo; Cl to 2 Mo"}, "along_the_path": {"before": {"eV_against_the_top_on_the_structures_mesh": -0.02, "parting_Mo1–Cl3_Å": 2.64, "bonded": "Mo to 2 Mo and 1 Si; Cl to 2 Mo; Cl to 1 Mo; Cl to 1 Si (×2)"}, "top": {"eV_against_the_top_on_the_structures_mesh": 0.0, "parting_Mo1–Cl3_Å": 2.91, "bonded": "Mo to 2 Mo and 1 Si; Cl to 2 Mo; Cl to 1 Mo; Cl to 1 Si (×2)"}, "after": {"eV_against_the_top_on_the_structures_mesh": -0.32, "parting_Mo1–Cl3_Å": 3.97, "bonded": "Mo to 2 Mo and 2 Si; Cl to 3 Mo; Cl to 2 Mo; Cl to 1 Si"}}, "at_the_top": {"bonds_to_the_slab_Å": {"Mo1–Si(l)": [2.46], "Mo1–Mo(s)": [2.69, 2.98], "Cl3–Mo(s)": [2.46, 2.58], "Cl4–Mo(s)": [2.45], "Cl5–Si(l)": [2.54], "Cl6–Si(l)": [2.28]}, "own_bonds_Å": {"Mo1–Cl2": 2.35, "Mo1–Cl3": 2.91, "Mo1–Cl4": 2.42, "Mo1–Cl5": 2.45, "Mo1–Cl6": 2.58}, "bader_charge_e": -1.6, "bader_charges_e": {"Mo1": 1.13, "Cl2": -0.51, "Cl3": -0.56, "Cl4": -0.52, "Cl5": -0.51, "Cl6": -0.62}, "work_function_eV": {"the_layer_alone": 4.76, "with_it": 5.8}, "moment_of_the_cell_μB": 0.51, "wavenumbers_cm-1": "28i 39 67 79 90 111 126 128 146 152 172 190 227 242 257 262 291 350", "structure_Å": "Mo1 0.00 0.00 2.44; Cl2 -0.13 -0.81 4.65; Cl3 0.49 -2.81 1.90; Cl4 -2.42 -0.05 2.40; Cl5 -0.30 2.32 3.16; Cl6 2.53 -0.26 2.89; Mo(s) 0.13 -1.23 0.05; Mo(s) -1.77 0.52 0.11; Si(l) 1.10 1.21 0.60; Mo(s) 2.26 -3.17 0.06; Si(l) -0.93 2.96 0.78; Si(l) 3.22 -0.76 0.77"}}, "notes": ["On the clean face, the saddle's mode hardly changes the reacting Mo–Cl distance, so it's mainly another motion, such as a turn, a slide or an approach to the slab."], "doubts": ["Some of these results are doubtful; see the notes after them."], "notes_on_the_results": {"doubts": ["In rev-vdW-DF2 1 of 5 starts of MoCl5* didn't stay as they were. The lowest of those became MoCl4* + Cl*, 0.29 eV below the given state, which may be short-lived.", "On PET-MAD 35 of 112 starts of MoCl5* broke up, so it may split as it lands. Its state is only the lowest that stayed whole.", "In rev-vdW-DF2 2 of 6 starts of MoCl5* on the clean face didn't stay as they were. The lowest of those became MoCl* + 4 Cl*, 2.03 eV below the given state, which may be short-lived.", "On PET-MAD 99 of 112 starts of MoCl5* on the clean face broke up, so it may split as it lands. Its state is only the lowest that stayed whole.", "On PET-MAD 25 of 112 starts of MoCl4* broke up, so it may split as it lands. Its state is only the lowest that stayed whole.", "In rev-vdW-DF2 1 of 5 starts of MoCl4* on the clean face didn't stay as they were. The lowest of those became MoCl2* + 2 Cl*, 1.58 eV below the given state, which may be short-lived.", "On PET-MAD 82 of 112 starts of MoCl4* on the clean face broke up, so it may split as it lands. Its state is only the lowest that stayed whole."]}, "run_times": ["a search for a fragment's layers with the learned potential PET-MAD (92 atoms): 1,812 s on 16 vCPUs (AMD EPYC).", "anneals by molecular dynamics, and relaxations with a learned potential, and not DFT (72 atoms): 118 s on one shared H100.", "relaxations with a learned potential, and not DFT (72 atoms): 1 s on one shared H100.", "rev-vdW-DF2 relaxation of a slab in our DFT code, 3 runs (72 atoms): 50 to 80 s each on 16 vCPUs (AMD EPYC, Intel Xeon).", "rev-vdW-DF2 single point on a slab in our DFT code, with a search for lower electronic states, 4 runs (72 to 78 atoms): 68 to 724 s each on 16 vCPUs (AMD EPYC, Intel Xeon).", "a search for a fragment's poses with the learned potential PET-MAD (78 atoms): 855 s on 16 vCPUs (AMD EPYC).", "a search for a step's saddles with the learned potential PET-MAD (78 atoms): 630 s on 16 vCPUs (Intel Xeon).", "rev-vdW-DF2 search for a saddle and its ends in our DFT code, with the learned potential PET-MAD choosing the steps (78 atoms): 3,013 s on 16 vCPUs (AMD EPYC).", "r²SCAN+rVV10 single point on a slab in our DFT code, with a search for lower electronic states, 2 runs (72 to 78 atoms): 173 to 1,667 s each on 16 vCPUs (AMD EPYC).", "optB88-vdW single point on a slab in our DFT code, with a search for lower electronic states, 2 runs (72 to 78 atoms): 57 to 323 s each on 16 vCPUs (AMD EPYC, Intel Xeon).", "RPBE single point on a slab in our DFT code, with a search for lower electronic states, 2 runs (72 to 78 atoms): 47 to 206 s each on 16 vCPUs (AMD EPYC).", "rev-vdW-DF2 force constants of an adsorbate by finite differences in our DFT code (78 atoms): 535 s on 16 vCPUs (AMD EPYC)."]}